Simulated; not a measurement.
{"formula": "Cs2WBr6", "space_group": "Fm-3m", "property": "orbital make-up of the electronic states", "method": {"name": "r²SCAN+U+rVV10 (U = 3 eV on W), with Löwdin's projections of the states", "program": "our DFT code", "known_error": "In our tests on eleven compounds of Cr to Ni, VASP's U, which acts on other orbitals than our DFT code's, gave the d states 1 to 9 points more of the valence edge, in one made the lowest empty state another band's, and moved the d states' centre up by up to 0.4 eV and the anion's p down by up to 0.6 in the five where those were compared, while another choice of orbitals often changes a share by 10 to 60% of itself."}, "notes": ["Our DFT code projects the states on free atoms' orbitals, made orthogonal by Löwdin's method, and our own script averages over energy, so counts and shares are approximate.", "A shell's centre is the mean energy of the middle 80% of its filled states, over all its element's atoms, and its marks are the means around their 10% and 90% points. Its count includes its share of the bonds, so a formally empty shell has one too.", "Energies are from the valence-band top, and states are counted down to −17 eV. A shell may have gaps between its marks, so its centre is a mean and needn't be a level. Weight in a distant band can pull a mark far out, and the centre too.", "The U lowers the filled states of the shell that it acts on and raises the empty ones, so these figures depend on its size.", "The shares of the highest filled and the lowest empty state are means over any states that are degenerate with them. Those within 0.3 eV can differ, since a flatter band nearby can outweigh that state.", "The rest of the states lies in shells that aren't named, such as most elements' outer s, or in no orbital, as between the atoms. Most metals' empty p shells aren't projected on, so their neighbours' counts and shares take in part of that weight.", "The empty d shell of Cs isn't projected on, so the other atoms' shares take in part of that weight.", "These states are calculated without spin–orbit coupling, which would split Br 4p, Cs 5p and W 5d.", "The remaining notes are on the crystal's structure and ground state.", "The magnetic orders were compared without spin–orbit coupling, which is strong on W, and can change which is lowest.", "r²SCAN+U+rVV10 can choose the wrong magnetic order, or give one to a crystal that really has none."], "caution": "The crystal's structure or ground state is in some doubt; see the notes after the results.", "values": {"filled_shells": {"Cs 5p": {"electrons_per_atom": 6.0, "centre_eV": -6.88, "lower_mark_eV": -7.0, "upper_mark_eV": -6.7}, "W 5d": {"electrons_per_atom": 4.3, "centre_eV": null, "lower_mark_eV": null, "upper_mark_eV": -0.2}, "Br 4p": {"electrons_per_atom": 5.5, "centre_eV": -1.87, "lower_mark_eV": -3.7, "upper_mark_eV": -0.7}}, "shares_within_0.3_eV_of_the_valence_band_top_percent": {"Br 4p": 60, "W 5d": 38, "the rest": 3}, "shares_within_0.3_eV_of_the_conduction_band_bottom_percent": {"W 5d": 73, "Br 4p": 24, "the rest": 3}, "shares_of_the_highest_filled_state_percent": {"Br 4p": 62, "W 5d": 37, "the rest": 1}, "shares_of_the_lowest_empty_state_percent": {"W 5d": 74, "Br 4p": 23, "the rest": 3}}, "structure": {"cell": {"a": 10.678}, "sites": [["Cs", "8c", 0.25, 0.25, 0.25], ["W", "4a", 0, 0, 0], ["Br", "24e", 0.2397, 0, 0]], "relaxed_in": "r²SCAN+U+rVV10 (U = 3 eV on W)", "starting_structure": "a measured one from the Crystallography Open Database"}, "ground_state": {"method": "r²SCAN+U+rVV10", "program": "our DFT code", "energy_above_hull_meV_per_atom": 0, "magnetic_order": "antiferromagnetic"}, "notes_on_the_results": {"notes": ["Part of W 5d lies far down, among the s bands, which pull its lower mark down to −6.8 eV, and can pull its centre too, which comes out at −3.04 eV, so neither is given as a value.", "The highest energy at which Cs 5p holds most of the states is −6.76 eV, and the next band begins 1.90 eV above that.", "The remaining notes are on the crystal's structure and ground state.", "The spins lie 7.6 Å or more apart and hardly couple, so they would be paramagnetic at all but the lowest temperatures.", "The electrons with a U may settle in several states, and this is the lowest that a search found in this cell.", "The gap in r²SCAN+U+rVV10 may be too narrow, but a U on Mo or W can also open a gap in a crystal that is really a metal."]}, "run_times": {"this_property": ["Our DFT code, r²SCAN+U+rVV10 single point with density of states (18 atoms, 48 k-points, 405-point k-mesh for the density of states, spin-polarised): 68 s on 16 vCPUs (AMD EPYC)."]}}